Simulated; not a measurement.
{"series": "β-Hydride elimination from NHMe in Ga(NHMe)Z2, in the gas", "what_changes": "the ligand Z, which stays", "about": "These values are gathered from the members' own records, and the series may have further members that aren't given here. A pair of members is compared in the methods that have both. The methods disagree on it if two put it in opposite orders, each by more than any stated margin, and it's otherwise too close to tell if one is within that margin. Signs are counted likewise. A percentage is null where the mean size is within the margin. Agreement between methods doesn't show that they're right.", "quantities": [{"quantity": "the reaction's enthalpy at 298 K, in kJ/mol", "methods_and_checks": ["Single points, in Gaussian bases, on PBE0-D3(BJ) structures, with shared vibrational and spin–orbit terms. CCSD(T) is in a triple-zeta basis, with MP2's correction to quadruple zeta. A member may never have been made. The check that follows covers only the members that are marked as within it. On 16 measured enthalpies of reductive elimination (of H2, CH4, SiH4 or a halogen, mostly from groups 13 and 14), ωB97M-V is off by a mean of 11 kJ/mol (3.7%), and passes the marks that were set beforehand."], "members": [{"member": "GaH2(NHMe) (Z = H)", "ωB97M-V": 156.7, "PBE0-D3(BJ)": 170.7, "r²SCAN-D4": 168.2, "ωB97M(2)": 161.9, "CCSD(T)": 159.3}, {"member": "GaMe2(NHMe) (Z = Me)", "ωB97M-V": 154.4, "PBE0-D3(BJ)": 167.2, "r²SCAN-D4": 163.5, "ωB97M(2)": 158.9, "CCSD(T)": 157.0}, {"member": "GaCl2(NHMe) (Z = Cl)", "ωB97M-V": 139.9, "PBE0-D3(BJ)": 153.2, "r²SCAN-D4": 147.8, "ωB97M(2)": 145.1, "CCSD(T)": 142.6}, {"member": "Ga(NHMe)3 (Z = NHMe, methylamido)", "ωB97M-V": 120.6, "PBE0-D3(BJ)": 132.7, "r²SCAN-D4": 125.0, "ωB97M(2)": 122.6, "CCSD(T)": 120.9}], "agreement": {"margin": 4.0, "all methods": {"on_each_member's_sign": {"agree": 4, "disagree": 0}, "on_each_pair's_order": {"agree": 5, "disagree": 0, "too_close_to_tell": 1}}, "PBE0-D3(BJ) against ωB97M-V": {"on_each_member's_sign": {"agree": 4, "disagree": 0}, "on_each_pair's_order": {"agree": 5, "disagree": 0, "too_close_to_tell": 1}, "mean_difference": 13.0, "mean_absolute_difference_as_percent_of_the_mean_size": 9.1, "mean_absolute_difference_in_changes_between_members_as_percent_of_their_mean_size": 5.0}, "r²SCAN-D4 against ωB97M-V": {"on_each_member's_sign": {"agree": 4, "disagree": 0}, "on_each_pair's_order": {"agree": 5, "disagree": 0, "too_close_to_tell": 1}, "mean_difference": 8.23, "mean_absolute_difference_as_percent_of_the_mean_size": 5.8, "mean_absolute_difference_in_changes_between_members_as_percent_of_their_mean_size": 18.3}, "ωB97M(2) against ωB97M-V": {"on_each_member's_sign": {"agree": 4, "disagree": 0}, "on_each_pair's_order": {"agree": 5, "disagree": 0, "too_close_to_tell": 1}, "mean_difference": 4.23, "mean_absolute_difference_as_percent_of_the_mean_size": 3.0, "mean_absolute_difference_in_changes_between_members_as_percent_of_their_mean_size": 8.4}, "CCSD(T) against ωB97M-V": {"on_each_member's_sign": {"agree": 4, "disagree": 0}, "on_each_pair's_order": {"agree": 5, "disagree": 0, "too_close_to_tell": 1}, "mean_difference": 2.05, "mean_absolute_difference_as_percent_of_the_mean_size": 1.4, "mean_absolute_difference_in_changes_between_members_as_percent_of_their_mean_size": 5.9}}}, {"quantity": "the saddle point's enthalpy over the separate reactants at 298 K, in kJ/mol", "methods_and_checks": ["Single points, in Gaussian bases, on PBE0-D3(BJ) structures, with shared vibrational and spin–orbit terms. CCSD(T) is in a triple-zeta basis, with MP2's correction to quadruple zeta. A member may never have been made. The check that follows covers only the members that are marked as within it. A check on 9 measured activation energies (of β-hydride elimination from alkyls of B, Al and Ga, and of the decay of SiH4, Si2H6 and GeH4) missed its marks, as only 5 gave a saddle in PBE0. With ωB97M-V added for such saddles, 9 of the same cases give one, and ωB97M-V is off by a mean of 10 kJ/mol (6.3%), and most on Si2H6, whose saddle lies under its products. Its changes between like molecules are 83% off, and too few are clear for a verdict."], "members": [{"member": "GaH2(NHMe) (Z = H)", "ωB97M-V": 160.7, "PBE0-D3(BJ)": 156.5, "r²SCAN-D4": 144.7, "ωB97M(2)": 163.9, "CCSD(T)": 161.8}, {"member": "GaMe2(NHMe) (Z = Me)", "ωB97M-V": 163.7, "PBE0-D3(BJ)": 159.9, "r²SCAN-D4": 147.3, "ωB97M(2)": 166.1, "CCSD(T)": 164.4}, {"member": "GaCl2(NHMe) (Z = Cl)", "ωB97M-V": 184.0, "PBE0-D3(BJ)": 180.0, "r²SCAN-D4": 169.5, "ωB97M(2)": 186.8, "CCSD(T)": 184.8}, {"member": "Ga(NHMe)3 (Z = NHMe, methylamido)", "ωB97M-V": 197.6, "PBE0-D3(BJ)": 193.0, "r²SCAN-D4": 178.8, "ωB97M(2)": 200.1, "CCSD(T)": 198.0}], "agreement": {"margin": 4.0, "all methods": {"on_each_member's_sign": {"agree": 4, "disagree": 0}, "on_each_pair's_order": {"agree": 5, "disagree": 0, "too_close_to_tell": 1}}, "PBE0-D3(BJ) against ωB97M-V": {"on_each_member's_sign": {"agree": 4, "disagree": 0}, "on_each_pair's_order": {"agree": 5, "disagree": 0, "too_close_to_tell": 1}, "mean_difference": -4.15, "mean_absolute_difference_as_percent_of_the_mean_size": 2.4, "mean_absolute_difference_in_changes_between_members_as_percent_of_their_mean_size": 2.0}, "r²SCAN-D4 against ωB97M-V": {"on_each_member's_sign": {"agree": 4, "disagree": 0}, "on_each_pair's_order": {"agree": 5, "disagree": 0, "too_close_to_tell": 1}, "mean_difference": -16.4, "mean_absolute_difference_as_percent_of_the_mean_size": 9.3, "mean_absolute_difference_in_changes_between_members_as_percent_of_their_mean_size": 10.2}, "ωB97M(2) against ωB97M-V": {"on_each_member's_sign": {"agree": 4, "disagree": 0}, "on_each_pair's_order": {"agree": 5, "disagree": 0, "too_close_to_tell": 1}, "mean_difference": 2.73, "mean_absolute_difference_as_percent_of_the_mean_size": 1.5, "mean_absolute_difference_in_changes_between_members_as_percent_of_their_mean_size": 2.1}, "CCSD(T) against ωB97M-V": {"on_each_member's_sign": {"agree": 4, "disagree": 0}, "on_each_pair's_order": {"agree": 5, "disagree": 0, "too_close_to_tell": 1}, "mean_difference": 0.75, "mean_absolute_difference_as_percent_of_the_mean_size": 0.4, "mean_absolute_difference_in_changes_between_members_as_percent_of_their_mean_size": 1.7}}}]}